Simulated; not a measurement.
{"formula": "Ni3Al", "space_group": "Pm-3m", "property": "the elastic constants, and the bulk, shear and Young's moduli", "method": {"name": "small strains, starting from the crystal as relaxed in rVV10", "program": "VASP 6.6.1", "run_in": "rVV10", "as_run": ["VASP strained the relaxed crystal, in rVV10."], "in_general": "The cell is strained slightly along each independent direction, its atoms are relaxed, and the elastic constants are read from the stresses, in the ground state's own method and magnetic order. The moduli are Hill's means for a dense polycrystal at 0 K. They say how a perfect crystal gives at first, and nothing of when it yields or breaks. Our DFT code, VASP or ABINIT gives the forces and stresses, and our own scripts fit the constants to them. Outside our DFT code they also relax the atoms, and they correct VASP's stress for its cutoff."}, "notes": ["VASP strained the relaxed crystal, in rVV10."], "values": {"bulk_modulus_in_GPa": 182, "shear_modulus_in_GPa": 86, "Young's_modulus_in_GPa": 223}, "structure": {"cell": {"a": 3.583}, "sites": [["Ni", "3c", 0, 0.5, 0.5], ["Al", "1a", 0, 0, 0]], "relaxed_in": "rVV10", "starting_structure": "a calculated one from the Materials Project"}, "notes_on_the_results": {"notes": ["Elastic constants in GPa (atoms relaxed under strains of about 2%): C₁₁ = 244, C₁₂ = 151, C₄₄ = 130.", "A polycrystal, by Hill's mean: bulk modulus 182 GPa, shear modulus 86.1 GPa, Young's modulus 223 GPa, Poisson's ratio 0.30."]}, "run_times": {"this_calculation": ["The learned potential PET-OMat, finite-difference Hessian to precondition DFT's relaxation, 3 runs (4 atoms): 1 s each on 4 vCPUs (AMD EPYC), summing to 3 s.", "VASP, rVV10 relaxation in a fixed cell for the elastic constants, 3 runs (4 atoms, 21×21×21 k-mesh, spin-polarised, 1 step): 2.0 to 17 min each on 16 vCPUs, summing to 32 min.", "Together these used 8.6 vCPU-hours."]}}